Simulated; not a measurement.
{"formula": "Sr2Mg2Pt", "space_group": "C2/c", "property": "electric field gradients and quadrupole couplings", "method": {"name": "r²SCAN", "program": "dft", "known_error": "These runs use's own PAW data, which differ from the ground state's."}, "notes": ["The gradients are for atoms at rest. Vzz is the tensor's principal value of largest size. A coupling is the size of eQVzz/h, for the isotope's tabulated quadrupole moment Q (Stone, IAEA, INDC(NDS)-0833, 2021).", "Spin–orbit coupling is left out, which can move the gradients at and beside Pt. In our tests it moved some heavy elements' by next to nothing, and Bi's in Bi₂Se₃ by over half.", "We haven't compared a gradient at Pt with measurement, so the known error doesn't cover it."], "caution": "Some of these results are doubtful; see the notes after them.", "values": {"sites": {"Sr": {"Vzz_1e21_V_per_m2": 2.99, "asymmetry": 0.68, "isotope": "87Sr", "quadrupole_coupling_size_MHz": 22.1, "highest_NQR_line_MHz": 3.54}, "Mg": {"Vzz_1e21_V_per_m2": 1.69, "asymmetry": 0.54, "isotope": "25Mg", "quadrupole_coupling_size_MHz": 8.13, "highest_NQR_line_MHz": 2.32}, "Pt": {"Vzz_1e21_V_per_m2": -7.56, "asymmetry": 0.11, "Vzz_axis": "at 83° to its shortest bond (to Mg)"}}}, "structure": {"cell": {"a": 12.556, "b": 6.756, "c": 7.265, "beta": 106.66}, "sites": [["Sr", "8f", 0.1468, 0.0779, 0.1318], ["Mg", "8f", 0.098, 0.4136, 0.4742], ["Pt", "4e", 0, 0.7169, 0.25]], "relaxed_in": "r²SCAN", "starting_structure": "a calculated one from the Alexandria database"}, "ground_state": {"method": "r²SCAN", "program": "dft", "energy_above_hull_meV_per_atom": 91, "magnetic_order": "none"}, "notes_on_the_results": {"notes": ["By Löwdin's projections in the DFT code, Pt's d orbitals hold 9.35 electrons, and dxy + dx²−y² − (dxz + dyz)/2 − dz² is 0.00, with z along the axis of Vzz. These counts move charge from anions to cations, so they compare only between sites with like neighbours, and to about 0.03 electron. A positive imbalance makes Vzz more positive, but uneven p orbitals, which aren't counted, often outweigh it.", "The gradient at Pt is what is left of large parts that cancel.", "At Sr and Mg, a coarser mesh of k-points may change the gradient by up to a quarter, or by 0.04 × 10²¹ V/m² where it is small."]}, "run_times": {"this_property": ["r²SCAN single point with electric field gradients (10 atoms, 1,440 k-points): 86 s on 16 vCPUs (Intel Xeon).", "r²SCAN single point with electric field gradients on a coarser k-mesh as a check (10 atoms, 720 k-points): 3.4 min on 4 vCPUs (Intel Xeon).", "r²SCAN single point (10 atoms, 300 k-points): 14 s on 16 vCPUs (AMD EPYC).", "Together these used 40 vCPU-minutes."]}}